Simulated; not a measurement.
{"film": "amorphous InGaZnO₄", "defect": "one added H", "method": "Plane-wave PAW DFT in VASP 6.6.1, with the potentials In_d, Ga_d_GW, Zn, O and H, at 450 eV, in a periodic amorphous cell of about 72 metal atoms, made self-consistent at the one k-point (¼, ¼, ¼). Each run begins with a rough one in PBEsol, which in a charged cell gives a BRMIX warning, as it starts from neutral atoms. Every run is a single point at a structure that r²SCAN relaxed in our DFT code, in a cell that a learned potential had quenched. A defect's structure is a minimum from a search about one site. It needn't be the lowest there, nor its charge the stable one. The cell has one defect for about 100 O, and a uniform background cancels any charge. Its O are matched to the perfect film's by the least movement, which also names any vacant site, and a distance from the defect is from the nearest of that site and its H. r²SCAN and LAK are meta-GGAs, and HSE06 is a screened hybrid. A quadrupole coupling, as NMR sees it, is C_Q = eQV_zz/h, where V_zz is the largest principal value in size of the electric field gradient at the nucleus, with the atoms at rest and no spin. η is that tensor's asymmetry, from 0 to 1, and near 1 the sign of C_Q means little. Q is 2.85783 for ²H, −25.58 for ¹⁷O, 772 for ¹¹⁵In, 107 for ⁷¹Ga and 122 for ⁶⁷Zn, in mb (Pyykkö, Mol. Phys. 116, 1328, 2018), the last good to 8%. The cores are frozen, so their polarisation is left out. The atoms described are any H, any hydroxyl's O, the nearest metal to any H on metal and, where electrons are trapped, the nearby metal or pair of metals whose spheres gain most s electrons in r²SCAN. Beside an H, those must also match the metals that hold the electrons in our DFT code. If that leaves no O or no metal, the most changed one is added, which is that within 4 Å whose 1s level the defect moves most, up or down. In, Ga and Zn count as bonded to O within 2.65, 2.35 and 2.5 Å, and to H within 2.45, 2.2 and 2.25, and H to O within 1.3.", "film's_making": "The film is modelled by 8 cubic, periodic and stoichiometric cells of 168 atoms, with no surface and no hydrogen of their own. A learned potential cooled each from a melt, at 10 K/ps from 1,900 to 700 K, at no pressure. r²SCAN relaxed the cells to zero pressure, though a cube keeps a shear stress of about 1 GPa, and aged them: it put a vacancy (neutral, and +2) or a proton at each O, or a hydride beside each metal atom, relaxed, undid that and relaxed again, and kept any form that was over 0.04 eV lower with no O–O or metal–metal bond. A wider search can still find lower ones. A sputtered or ALD film isn't made so, and its structure may differ.", "known_errors": "Against PySCF's r²SCAN with all electrons in 11 small molecules, the gradients at In, Ga and Zn were on average 10 to 12% too small with the usual potentials, and 2 to 4% with semicore ones, which free the next s and p shells. With either they were about 4% too small at O, and 3% too large at H. In four cells of amorphous InGaZnO₄, semicore potentials raised In's by 10%, Ga's by 9% and Zn's by 4%. No value here is corrected for that. In five defects' cells with the usual potentials, a cutoff of 600 eV or four k-points moved an element's in r²SCAN by under 1% on average. No larger cell was tried, and no second code has repeated a film.", "lab_check": "Against seven measured couplings of Zn, Ga and O in crystalline oxides and hydroxides, r²SCAN's median miss was 20%, which misses our bar of 15%, LAK's 20% and HSE06's 18%. r²SCAN's were 20 to 26% too small at three Ga, 43% at the one Zn, and up to 17% too large at three O. With semicore potentials, which we tried afterwards, its median miss was 18%. We found none at In or H, or in a film.", "series": "Quadrupole couplings: added H atoms in amorphous InGaZnO₄", "cell": {"name": "cell 4, site 102", "atoms_with_no_defect": "In24 Ga24 Zn24 O96", "side_Å": 12.96, "film's_density_g/cm³": 5.84}, "charge": "−1", "hydrogen_is": "a hydroxyl", "atoms_within_4_Å_of_the_defect_or_described_below,_by_their_numbers_in_this_cell,_xyz_in_Å": "H 168: 0.00 0.00 0.00; O 127: -0.41 -0.40 0.79; O 72: 1.76 0.37 -1.35; Zn 49: 0.96 -1.08 1.96; O 100: 0.01 2.24 1.18; O 156: -0.19 -1.97 -1.67; Ga 46: 0.72 -0.60 -2.45; In 14: -1.86 1.36 1.30; In 9: -1.62 -2.29 0.74; O 119: -0.78 0.41 -2.78; O 88: -2.78 -1.17 -0.59; Zn 52: 3.12 -0.63 -0.44; O 102: 2.71 -1.70 1.15; O 163: -2.70 2.07 -0.59; O 116: -0.36 -2.47 2.44; In 1: -2.10 -1.27 -2.55; Zn 62: 1.34 2.34 2.58; O 125: 2.12 -0.08 3.11; Zn 71: 2.66 1.81 -2.28; In 13: -4.61 1.30 2.27", "about_this_form": ["In r²SCAN this form's highest filled level lies over the conduction edge or within 0.3 eV of it, so in a larger cell the band may take its electrons.", "Its H is bonded as at charge +1, and metals nearby trap the two further electrons. Except in Ga-rich films with no In, such forms nearly always lie over their site's form at +1 in HSE06, even with the Fermi level at the conduction edge.", "The film doesn't go back once this defect is undone, so its changes include a lasting rearrangement."], "nuclei": [{"nucleus": "²H of atom 168", "is": "a hydroxyl's H", "neighbours_(and_how_many_O_each_metal_has)": "nearest O at 0.973 and 2.25 Å; its O has Zn at 1.93 Å (4 O), In at 2.25 Å (5 O), In at 2.33 Å (4 O)", "C_Q_MHz": {"r²SCAN": 0.276, "LAK": 0.276, "HSE06": 0.277}, "η": {"r²SCAN": 0.04, "LAK": 0.04, "HSE06": 0.04}}, {"nucleus": "¹⁷O of atom 127", "is": "a hydroxyl's O", "neighbours_(and_how_many_O_each_metal_has)": "Zn at 1.93 Å (4 O), In at 2.25 Å (5 O), In at 2.33 Å (4 O); H at 0.973 Å", "from_the_defect_Å": 0.97, "in_the_perfect_film": "Zn at 1.85 Å (4 O), In at 2.01 Å (5 O), In at 2.08 Å (5 O)", "moved_from_there_Å": 0.16, "in_the_perfect_film_in_r²SCAN": {"C_Q_MHz": 4.57, "η": 0.55}, "C_Q_MHz": {"r²SCAN": -5.95, "LAK": -6.22, "HSE06": -6.0}, "η": {"r²SCAN": 0.53, "LAK": 0.48, "HSE06": 0.51}}, {"nucleus": "¹¹⁵In of atom 14", "is": "a metal with a share of the trapped electrons", "neighbours": "O at 2.07, 2.19, 2.33 and 2.43 Å; nearest metal In at 2.92 Å", "from_the_defect_Å": 2.65, "in_the_perfect_film": "O at 2.01, 2.03, 2.17, 2.18 and 2.48 Å; nearest metal Ga at 3.03 Å", "moved_from_there_Å": 2.18, "s_electrons_gained_in_r²SCAN": 0.15, "in_the_perfect_film_in_r²SCAN": {"C_Q_MHz": 252, "η": 0.31}, "C_Q_MHz": {"r²SCAN": -346, "LAK": -353, "HSE06": -376}, "η": {"r²SCAN": 0.26, "LAK": 0.27, "HSE06": 0.26}}, {"nucleus": "¹¹⁵In of atom 13", "is": "a metal with a share of the trapped electrons", "neighbours": "O at 2.13, 2.13, 2.15 and 2.34 Å; nearest metal In at 2.92 Å", "from_the_defect_Å": 5.3, "in_the_perfect_film": "O at 2.02, 2.07, 2.09 and 2.18 Å; nearest metal Ga at 3.34 Å", "moved_from_there_Å": 0.24, "s_electrons_gained_in_r²SCAN": 0.07, "in_the_perfect_film_in_r²SCAN": {"C_Q_MHz": -147, "η": 0.52}, "C_Q_MHz": {"r²SCAN": -134, "LAK": -141, "HSE06": -149}, "η": {"r²SCAN": 0.44, "LAK": 0.4, "HSE06": 0.42}}], "other_atoms_within_4_Å": {"columns": "the atom (and its neighbours), its distance from the defect in Å, C_Q in MHz in the perfect film in r²SCAN, the same here in r²SCAN, LAK and HSE06, and η here in r²SCAN", "rows": ["O 72 (GaZn2, was InGaZn2) 2.25 -2.15 3.54 3.34 3.64 0.69", "Zn 49 (4 O) 2.43 -27.9 -22.6 -22.8 -23.7 0.41", "O 100 (InZn2) 2.53 5.44 5.49 5.16 5.66 0.30", "O 156 (In2Ga) 2.59 3.72 2.72 2.47 2.85 0.79", "Ga 46 (4 O) 2.62 26.3 -16.0 -16.1 -16.8 0.41", "In 9 (5 O) 2.91 228 259 256 269 0.44", "O 119 (In2Ga, was In3Ga) 2.91 -1.73 4.35 4.01 4.56 0.52", "O 88 (In2Ga) 3.08 -3.70 3.58 3.22 3.84 0.63", "Zn 52 (4 O) 3.21 19.1 14.9 15.1 15.0 0.59", "O 102 (Ga2Zn2) 3.40 2.30 2.01 1.83 2.13 0.53", "O 163 (InGaZn) 3.46 5.40 5.66 5.25 5.82 0.23", "O 116 (In2Zn2) 3.49 0.84 0.81 0.79 0.87 0.70", "In 1 (6 O) 3.54 -202 -155 -154 -162 0.37", "Zn 62 (4 O) 3.73 -17.6 -16.6 -16.8 -17.7 0.58", "O 125 (Ga2Zn) 3.77 3.15 3.22 3.03 3.33 0.20", "Zn 71 (4 O) 3.95 -21.6 20.3 20.6 20.9 0.90"]}, "run_times": ["r²SCAN ground state, with core levels and field gradients, in VASP, 2 runs (168 to 169 atoms): 801 to 1,881 s each on 16 vCPUs (AMD EPYC, Intel Xeon).", "LAK ground state, with core levels and field gradients, in VASP (169 atoms): 909 s on 16 vCPUs (Intel Xeon).", "HSE06 ground state, with core levels and field gradients, in VASP (169 atoms): 3,761 s on 16 vCPUs (Intel Xeon)."]}